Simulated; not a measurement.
{"title": "Ag dissolved in Mo₃Si", "series": ["Ag in silicides, between the sites", "Ag in silicides, on a metal's site", "Ag in silicides, on a non-metal's site", "Guests in Mo₃Si, between the sites", "Guests in Mo₃Si, on the Mo site", "Guests in Mo₃Si, on the Si site"], "method": "Plane-wave PAW DFT in our DFT code, in a neutral periodic cell of the ideal crystal, of fixed size, at 0 K, with no zero-point energy or spin–orbit coupling. The learned potential PET-MAD-S 1.6 proposed starting structures, and gives none of the values. r²SCAN relaxed them with quicker settings: a 2×2×2 k-mesh, a smearing of 0.2 eV, coarser grids, larger cores for a host's late metals, and plane waves that fade out around 390 eV. r²SCAN's energies are single points at those structures, on a 5×5×5 mesh (interpolated from a coarser one) with that cutoff at 450 eV and a search for lower electronic and magnetic states, and are extrapolated from a smearing of 0.1 eV to none. PBEsol, RPBE and optB86b-vdW gave single points on the coarse mesh, with spin only where r²SCAN has moments and with those structures stretched to each one's own lattice, and take r²SCAN's correction for the mesh.", "definitions": "A solution energy is that of putting one guest atom in the crystal, and is positive where that costs energy. The guest comes from face-centred cubic Ag. A removed host atom goes to a reservoir at either of two limits. Each is where the host meets that pure element (body-centred cubic Mo; diamond-cubic Si) or, if that comes first, where the other element's vacancies cost nothing. Each method has its own limits, which are named as in r²SCAN. These are outer bounds, which ignore antisites, the host's other compounds and any that the guest would form. A relaxation volume is by how much the defect would swell a free crystal, from the cell's pressure. The strain energy is roughly what that swelling would take off the solution energy, and hasn't been taken off. A route's highest saddle includes the making of any vacancy, and so is its activation energy in equilibrium, along its easiest direction. Routes and sites that aren't listed aren't compared, and may be lower.", "known_errors": "These solution energies haven't been checked against measurements. Interstitials' barriers in compounds haven't been checked against measurements. In compounds, activation energies were on average 51% off the measured ones, and 9 of 10 were too high. That misses our mark for the values. In tests, a final mesh 1.6 times as dense moved 9 solution energies by 0.03 eV on average (0.9% of their size, and 0.06 eV at most). Cells of twice the size moved 15 solution energies by 0.05 eV on average (1.4% of their size, and 0.19 eV at most). VASP in our DFT code's place moved 9 solution energies by 0.01 eV on average (0.3% of their size, and 0.03 eV at most).", "doubts": ["Some of these results are doubtful; see the notes after them."], "host": {"name": "Mo₃Si", "structure": "Cr₃Si type (A15)", "space_group": "Pm-3n (223)", "r²SCAN lattice constants, Å": [4.884, 4.884, 4.884], "r²SCAN bulk modulus, GPa": 264, "supercell": "128 sites, at least 13.81 Å from their images", "formation energy, eV per atom": {"r²SCAN": -0.33, "PBEsol": -0.37, "RPBE": -0.31, "optB86b-vdW": -0.31}, "r²SCAN mean Bader charges, e": {"Mo": 0.21, "Si": -0.62}, "r²SCAN chemical potentials, in eV from the pure elements'": {"Mo-rich": {"Mo": 0.0, "Si": -1.32}, "Si-rich": {"Mo": -0.44, "Si": 0.0}}}, "sites": {"on the Mo site": {"solution energy, eV": {"against pure Mo": {"r²SCAN": 3.19, "PBEsol": 3.0, "RPBE": 3.01, "optB86b-vdW": 2.98}, "Mo-rich": {"r²SCAN": 3.19, "PBEsol": 3.0, "RPBE": 3.01, "optB86b-vdW": 2.98}, "Si-rich": {"r²SCAN": 2.75, "PBEsol": 2.51, "RPBE": 2.6, "optB86b-vdW": 2.57}}, "agreement": "r²SCAN, PBEsol, RPBE and optB86b-vdW put its value against pure Mo from 2.98 to 3.19 eV, a spread of 7% of r²SCAN's value.", "in r²SCAN": {"guest's nearest atoms' distances, Å": {"Mo": [2.54, 2.55, 3.0, 3.01, 3.01, 3.01, 3.01, 3.01, 3.01, 3.01], "Si": [2.74, 2.74, 2.74, 2.74]}, "guest's Bader charge, e": -0.34, "guest's Bader volume, Å³": 15.1, "guest's moment, μB": 0.0, "relaxation volume, Å³": 3.3, "those distances in the perfect crystal, Å": {"Mo": [2.44, 2.44, 2.99, 2.99, 2.99, 2.99, 2.99, 2.99, 2.99, 2.99], "Si": [2.73, 2.73, 2.73, 2.73]}, "guest's distance from the site, Å": 0.01, "largest move of a host atom, Å": 0.1, "strain energy of the fixed cell, eV": 0.0, "atoms around the guest (x y z from it, Å)": "Mo -2.54 0.00 0.00; Mo 2.55 0.00 0.00; Si -1.22 0.00 -2.45; Si 1.24 -2.44 0.00; Si -1.22 0.00 2.45; Si 1.24 2.45 0.00; Mo -1.24 -2.45 -1.22; Mo -1.24 -2.45 1.22; Mo -1.23 2.45 -1.22; Mo -1.23 2.45 1.22; Mo 1.25 -1.22 -2.45; Mo 1.25 -1.22 2.45; Mo 1.25 1.23 -2.45; Mo 1.25 1.23 2.45"}}, "on the Si site": {"solution energy, eV": {"against pure Si": {"r²SCAN": 2.81, "PBEsol": 2.72, "RPBE": 2.69, "optB86b-vdW": 2.55}, "Mo-rich": {"r²SCAN": 1.48, "PBEsol": 1.24, "RPBE": 1.47, "optB86b-vdW": 1.33}, "Si-rich": {"r²SCAN": 2.81, "PBEsol": 2.72, "RPBE": 2.69, "optB86b-vdW": 2.55}}, "agreement": "r²SCAN, PBEsol, RPBE and optB86b-vdW put its value against pure Si from 2.55 to 2.81 eV, a spread of 9% of r²SCAN's value.", "in r²SCAN": {"guest's nearest atoms' distances, Å": {"Mo": [2.78, 2.78, 2.78, 2.78, 2.78, 2.78, 2.78, 2.78, 2.78, 2.78, 2.78, 2.78]}, "guest's Bader charge, e": -0.74, "guest's Bader volume, Å³": 15.7, "guest's moment, μB": 0.0, "relaxation volume, Å³": 4.8, "those distances in the perfect crystal, Å": {"Mo": [2.73, 2.73, 2.73, 2.73, 2.73, 2.73, 2.73, 2.73, 2.73, 2.73, 2.73, 2.73]}, "guest's distance from the site, Å": 0.0, "largest move of a host atom, Å": 0.05, "strain energy of the fixed cell, eV": 0.01, "atoms around the guest (x y z from it, Å)": "Mo 1.24 0.00 -2.49; Mo 1.24 0.00 2.49; Mo 2.49 1.23 0.00; Mo -1.24 0.00 2.49; Mo -1.24 0.00 -2.49; Mo 2.49 -1.24 0.00; Mo -2.49 -1.24 0.00; Mo -2.49 1.23 0.00; Mo 0.00 2.49 1.24; Mo 0.00 2.49 -1.24; Mo 0.00 -2.49 1.24; Mo 0.00 -2.49 -1.24"}}, "added, as an interstitial": {"solution energy, eV": {"r²SCAN": 8.26, "PBEsol": 7.94, "RPBE": 7.65, "optB86b-vdW": 7.69}, "agreement": "r²SCAN, PBEsol, RPBE and optB86b-vdW put it from 7.65 to 8.26 eV, a spread of 7% of r²SCAN's value.", "in r²SCAN": {"form": "The guest is on a site of Si, 0.05 Å from its centre. Empty or shared site: Mo (2.8 Å from the guest). An atom of Si (2.4 Å from the guest) lies off the sites, 2.29 Å from an atom of Mo. An atom of Mo (3.8 Å from the guest) lies off the sites, 2.29 Å from an atom of Si.", "guest's nearest atoms' distances, Å": {"Si": [2.38], "Mo": [2.74, 2.74, 2.75, 2.76, 2.77, 2.79, 2.82, 2.82, 2.87, 2.88, 2.9]}, "guest's Bader charge, e": -0.74, "guest's Bader volume, Å³": 15.8, "guest's moment, μB": 0.0, "relaxation volume, Å³": 25.4, "atoms around the guest (x y z from it, Å)": "Si 1.89 1.26 -0.72; Mo -2.46 -1.19 -0.01; Mo 0.04 -2.44 1.24; Mo 0.04 -2.45 -1.26; Mo -1.20 0.04 2.49; Mo -2.46 1.28 -0.02; Mo 0.07 2.51 1.22; Mo 2.57 -1.14 0.06; Mo -1.24 0.02 -2.53; Mo 1.26 -0.03 2.58; Mo -0.07 2.57 -1.30; Mo 1.21 -0.02 -2.64", "strain energy of the fixed cell, eV": 0.28}}}, "compared": {"Mo-rich": {"lowest of these sites": {"r²SCAN": "Si site", "PBEsol": "Si site", "RPBE": "Si site", "optB86b-vdW": "Si site"}, "each route's highest saddle over the guest on its lowest site, eV": {"as an interstitial": {"r²SCAN": 7.9, "PBEsol": 7.82, "RPBE": 7.34, "optB86b-vdW": 7.5}, "by Mo vacancies": {"r²SCAN": 5.82, "PBEsol": 5.98, "RPBE": 5.27, "optB86b-vdW": 5.56}}, "lowest of these routes": {"r²SCAN": "by Mo vacancies", "PBEsol": "by Mo vacancies", "RPBE": "by Mo vacancies", "optB86b-vdW": "by Mo vacancies"}}, "Si-rich": {"lowest of these sites": {"r²SCAN": "Mo site", "PBEsol": "Mo site", "RPBE": "Mo site", "optB86b-vdW": "Si site"}, "each route's highest saddle over the guest on its lowest site, eV": {"as an interstitial": {"r²SCAN": 6.64, "PBEsol": 6.56, "RPBE": 6.2, "optB86b-vdW": 6.27}, "by Mo vacancies": {"r²SCAN": 3.68, "PBEsol": 3.72, "RPBE": 3.32, "optB86b-vdW": 3.53}}, "lowest of these routes": {"r²SCAN": "by Mo vacancies", "PBEsol": "by Mo vacancies", "RPBE": "by Mo vacancies", "optB86b-vdW": "by Mo vacancies"}}}, "notes_on_the_results": {"doubts": ["The route by Mo vacancies has doubts, which its own record lists."]}, "run_times": ["r²SCAN relaxation of the perfect supercell, in our DFT code (128 atoms): 153 s on 16 vCPUs (Intel Xeon).", "r²SCAN single points at the full cutoff, on the fine mesh with a search for lower electronic states, and on the coarse mesh, in our DFT code, 9 runs (128 to 129 atoms): 40 to 47 s each on one H100.", "single points in PBEsol, RPBE, optB86b-vdW, in our DFT code, 4 runs (128 to 129 atoms): 12 to 46 s each on one H100.", "relaxations of a reference crystal or molecule in each functional, in our DFT code, 8 runs (1 to 8 atoms): 5 to 21 s each on 8 vCPUs (AMD EPYC, Intel Xeon).", "a search for single sites' forms with the learned potential PET-MAD-S 1.6, which only proposes structures, 2 runs (128 atoms): 107 to 137 s each on 4 vCPUs (AMD EPYC).", "r²SCAN relaxations of one site, in our DFT code, 2 runs (128 atoms): 127 to 211 s each on 8 vCPUs (AMD EPYC 9755).", "a search for forms and paths with the learned potential PET-MAD-S 1.6, which only proposes structures, 2 runs (129 atoms): 2,317 to 3,197 s each on 8 vCPUs (AMD EPYC, Intel Xeon).", "a stretch of the search for the lowest path, which is many r²SCAN relaxations and elastic bands, in our DFT code (129 atoms): 1,140 s on one H100."]}